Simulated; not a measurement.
{"formula": "Rb2Li2ThS4", "space_group": "C2/m", "property": "orbital make-up of the electronic states", "method": {"name": "r²SCAN+rVV10, with Löwdin's projections of the states", "program": "our DFT code", "known_error": "In our tests on 61 crystals, our DFT code and VASP agreed within 0.05 eV on a centre and 1 point on a share nine times in ten, but another choice of orbitals often changes a share by 10 to 60% of itself, and typically moves a centre by 0.1 eV, or by 0.3 for an early metal's d and 0.7 for a metal's p."}, "notes": ["Our DFT code projects the states on free atoms' orbitals, made orthogonal by Löwdin's method, and our own script averages over energy, so counts and shares are approximate.", "A shell's centre is the mean energy of the middle 80% of its filled states, over all its element's atoms, and its marks are the means around their 10% and 90% points. Its count includes its share of the bonds, so a formally empty shell has one too.", "Energies are from the valence-band top, and states are counted down to −12 eV, or −17 for Rb 4p, Th 6d and S 3p. A shell may have gaps between its marks, so its centre is a mean and needn't be a level. Weight in a distant band can pull a mark far out, and the centre too.", "The shares of the highest filled and the lowest empty state are means over any states that are degenerate with them. Those within 0.3 eV can differ, since a flatter band nearby can outweigh that state.", "In reality the 5f states of Th are much changed by spin–orbit coupling and by correlation, which are left out, so their figures are only a rough guide.", "The rest of the states lies in shells that aren't named, such as most elements' outer s, or in no orbital, as between the atoms. Most metals' empty p shells aren't projected on, so their neighbours' counts and shares take in part of that weight.", "The d shell of Th is wide enough to take in part of the neighbours' states, so its weight in the filled states can be too high.", "The f shell of Th is empty in the free atom, so its count is mixed in from other states, and its weight in the filled states depends much on the projection.", "r²SCAN puts the empty f levels of Th too low, so their share of the lowest empty states can be too high.", "These states are calculated without spin–orbit coupling, which would split Rb 4p, Th 5f and Th 6d.", "The remaining notes are on the crystal's structure and ground state.", "The gap in r²SCAN+rVV10 is typically 20 to 30% too narrow, by our tests."], "values": {"filled_shells": {"Rb 4p": {"electrons_per_atom": 6.0, "centre_eV": -10.0, "lower_mark_eV": -10.5, "upper_mark_eV": -9.8}, "Th 6d": {"electrons_per_atom": 2.3, "centre_eV": null, "lower_mark_eV": null, "upper_mark_eV": -1.0}, "Th 5f": {"electrons_per_atom": 0.7, "centre_eV": -0.75, "lower_mark_eV": -4.0, "upper_mark_eV": -0.2}, "S 3p": {"electrons_per_atom": 5.0, "centre_eV": -1.13, "lower_mark_eV": -2.2, "upper_mark_eV": -0.3}}, "shares_within_0.3_eV_of_the_valence_band_top_percent": {"S 3p": 91, "Th 5f": 5, "Th 6d": 1, "the rest": 3}, "shares_within_0.3_eV_of_the_conduction_band_bottom_percent": {"Th 6d": 67, "S 3p": 10, "Th 5f": 7, "the rest": 16}, "shares_of_the_highest_filled_state_percent": {"S 3p": 96, "the rest": 4}, "shares_of_the_lowest_empty_state_percent": {"Th 6d": 72, "S 3p": 9, "the rest": 19}}, "structure": {"cell": {"a": 15.078, "b": 4.173, "c": 7.663, "beta": 109.94}, "sites": [["Rb", "4i", 0.1393, 0, 0.5639], ["Li", "4i", 0.3166, 0, 0.0122], ["Th", "2a", 0, 0, 0], ["S", "4i", 0.1953, 0, 0.1599], ["S", "4i", 0.4808, 0, 0.23]], "relaxed_in": "r²SCAN+rVV10", "starting_structure": "a calculated one from the Alexandria database"}, "ground_state": {"method": "r²SCAN+rVV10", "program": "our DFT code", "energy_above_hull_meV_per_atom": 0, "magnetic_order": "none"}, "notes_on_the_results": {"notes": ["Part of Th 6d lies far down, among the s bands, which pull its lower mark down to −11.1 eV, and can pull its centre too, which comes out at −3.08 eV, so neither is given as a value.", "The highest energy at which Rb 4p holds most of the states is −9.65 eV, and the next band begins 6.90 eV above that."]}, "run_times": {"this_property": ["Our DFT code, r²SCAN+rVV10 single point with density of states (9 atoms, 144 k-points, 1,568-point k-mesh for the density of states): 26 s on 16 vCPUs (AMD EPYC)."]}}